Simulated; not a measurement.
{"formula": "Na2Sc2USe6", "space_group": "C2/m", "property": "refractive index and optical absorption", "method": {"name": "r²SCAN+rVV10 by independent particles, moved to HSE06's gap, without excitons, local fields, phonons or spin–orbit coupling", "program": "dft", "known_error": "We have no test on magnets, and in our tests on 54 other crystals with direct gaps over 1.2 eV, it missed the refractive index measured below the gap by 3% on average."}, "notes": ["Spin–orbit coupling, which is left out, splits a partly filled f shell, and may change the gap and this spectrum markedly.", "The onsets share the error of HSE06's gap. We have no test on such magnets, and in our tests on four magnetic dioxides of actinides HSE06 missed the measured gap by 0.3 eV on average.", "The remaining notes are on the crystal's structure and ground state.", "A partly filled 5f shell has several states in r²SCAN, and a calculation can end in one that is up to 0.1 eV per atom above the lowest, with another gap and another ranking of the magnetic orders.", "The ground state's moments on uranium are the spins alone, without the orbital moments that spin–orbit coupling brings. The real moments on uranium, and their order, may be quite different, or they may vanish.", "r²SCAN puts the filled 5f levels of uranium too high and the empty ones too low, so the real gap may be much wider than r²SCAN's.", "r²SCAN+rVV10 can choose the wrong magnetic order, or give one to a crystal that really has none."], "caution": "Some of these results are doubtful; see the notes after them.", "structure": {"cell": {"a": 6.849, "b": 11.983, "c": 7.226, "beta": 108.3}, "sites": [["Na", "4g", 0, 0.1644, 0], ["Sc", "4h", 0, 0.3327, 0.5], ["U", "2c", 0, 0, 0.5], ["Se", "4i", 0.2718, 0, 0.2763], ["Se", "8j", 0.2447, 0.1727, 0.7234]], "relaxed_in": "r²SCAN+rVV10", "starting_structure": "a calculated one from the Alexandria database"}, "values": {"refractive_index_at_long_wavelengths": 2.39, "electronic_permittivity": 5.69, "refractive_index_at_589_nm": 2.55, "refractive_index_at_589_nm_by_polarisation": {"perpendicular to the ab plane": 2.32, "at 39° from b": 2.65, "at 39° from a": 2.67}, "birefringence_at_long_wavelengths": 0.242, "birefringence_at_589_nm": 0.343, "abbe_number": null, "onset_of_direct_absorption_at_1_per_μm_eV": 2.38, "onset_above_band_gap_eV": 0.08, "onset_of_direct_absorption_at_10_per_μm_eV": 3.46, "direct_absorption_at_589_nm_per_μm": 0, "efficiency_of_an_ideal_solar_cell_0.5_μm_thick_by_direct_absorption_percent": 11.4}, "ground_state": {"method": "r²SCAN+rVV10", "program": "dft", "energy_above_hull_meV_per_atom": 22, "magnetic_order": "antiferromagnetic", "kind_of_order_is_decided_in_this_method": false}, "notes_on_the_results": {"notes": ["Every transition is moved up by 1.48 eV, which makes the least direct gap 2.38 eV, as in HSE06. The band gap in HSE06 is 2.30 eV, and without phonons nothing is absorbed between the two.", "The transition across r²SCAN+rVV10's least direct gap is forbidden or nearly so: its Kane energy 2|p|²/m is under 0.01 eV. The first transition at that point whose mean Kane energy is 1 eV or more lies 1.83 eV higher.", "Some polarisation reaches 1 per μm at 2.38 eV, and at 2.66 eV all of them do, a spread of 0.28 eV. The first polarisation lies at 32° from a and the last at 35° from a, 41° apart. In between, the strongest absorption falls back to 0.38 per μm, at 2.59 eV.", "Up to 9 eV, the mean ε₂, smoothed by 0.1 eV, has peaks of 9.5 at 4.6 eV and 7.6 at 6.7 eV.", "The mean index rises by 0.1182 from 656 to 486 nm, for an Abbe number of 13.1, which doesn't count, since the crystal absorbs at or near those wavelengths.", "Sunlight (AM1.5G) offers 8.9 mA/cm² above the band gap of 2.30 eV, of which a film 500 nm thick on a mirror, with no reflection at its front, absorbs 6.2 by direct transitions. With only the radiative loss of a perfect absorber with that gap, a film's efficiency would be 11.4%. That is as uncertain as the absorption near the edge.", "The shift exceeds the gap that it corrects, so the strength of the absorption near the edge is uncertain. Where that absorption is strong, the index is uncertain too, even at long wavelengths. In a magnet one shift for all transitions is crude, and those within an ion's own shell, which colour many such crystals, are missing. Its magnetic order, with its orbitals, has less symmetry than the given structure, and so adds to any difference between polarisations. Domains, or warmth, would average that part out. With uranium, spin–orbit coupling could lower the edge by anything from almost nothing to about 1.2 eV, and no value from this spectrum is corrected for that. If p, d or f levels of uranium form a band edge, spin–orbit coupling mixes them, which can brighten a weak or forbidden transition, though not one that parity forbids, and can shrink the spread between polarisations. r²SCAN+rVV10 misplaces the f levels of uranium, so the transitions from or to them are unreliable.", "The remaining notes are on the crystal's structure and ground state.", "The magnetic order is undecided, since the lowest states are too close to rank with confidence.", "The gap depends on the order: in r²SCAN+rVV10 and on the same k-points, another state, with a net moment of 2.0 μB per formula unit, has a gap that is 0.16 eV narrower.", "In its magnetic order, a distortion strains the crystal by up to 0.3%, which is averaged out in the structure that is given."]}, "run_times": {"this_property": ["HSE06 single point with band energies, 2 runs (22 atoms, 18 k-points, bands at 8 k-points, spin-polarised): 32 min to 1.8 h each on 32 vCPUs (Intel Xeon).", "PBEsol+U single point, 2 runs (22 atoms, 6 k-points, spin-polarised): 28 s to 7.3 min each on 4 vCPUs (Intel Xeon).", "PBEsol+U search for the lowest filling of the orbitals (22 atoms, 6 k-points, spin-polarised, light settings): 7.4 min on 4 vCPUs (Intel Xeon).", "r²SCAN+rVV10 single point with independent-particle optics, with its SCF unconverged (22 atoms, 80 k-points, 146 empty bands, spin-polarised): 3.5 min on 16 vCPUs (AMD EPYC).", "r²SCAN+rVV10 single point with independent-particle optics (22 atoms, 80 k-points, 146 empty bands, k·p interpolation between the k-points, spin-polarised): 31 min on 32 vCPUs (AMD EPYC).", "r²SCAN+rVV10 single point with independent-particle optics (22 atoms, 80 k-points, 1 k-point for the optics, 77 empty bands, spin-polarised): 30 min on 16 vCPUs (Intel Xeon).", "Together these used 102 vCPU-hours."]}}